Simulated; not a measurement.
{"series": "decomposition of an adsorbed fragment, as the crystal changes (reaction: SiHCl* → SiCl* + H*; face: (001)-2×1; cover of the other sites: none; strain: that of growth on Si; bridging neighbouring atoms of two dimers in one row (Si and Si))", "what_changes": "the crystal", "about": "These values are gathered from the members' own records, and the series may have further members that aren't given here. A pair of members is compared in the methods that have both. The methods disagree on it if two put it in opposite orders, each by more than any stated margin, and it's otherwise too close to tell if one is within that margin. Signs are counted likewise. A percentage is null where the mean size is within the margin. Agreement between methods doesn't show that they're right.", "quantities": [{"quantity": "the barrier from the lowest earlier minimum on the surface to the saddle, in eV", "methods_and_checks": ["Plane-wave PAW DFT on slabs in the DFT code, with no zero-point terms. A learned potential proposed the structures, r²SCAN+rVV10 converged them, and any other method is a single point on those. This sort of step missed our check against measurements. Against a barrier that we estimated from the measured lifetime of SiH₃ on Si(001) and an assumed prefactor, with zero-point terms added and the lowest of our mechanisms, r²SCAN+rVV10 was 0.34 eV too low (36% of its size). On the same structures the error was 0.34 eV (37%) in HSE06-D3(BJ), 0.53 eV (56%) in rev-vdW-DF2, 0.40 eV (43%) in RPBE. RPBE has no dispersion term, so can put a state that dispersion binds, as it does a large adsorbed molecule, far too high. The methods' agreement is therefore also counted without it."], "members": [{"member": "Si", "note": "Its own record lists a doubt.", "r²SCAN+rVV10": 0.88, "HSE06-D3(BJ)": 0.96, "rev-vdW-DF2": 0.6, "RPBE": 0.52}, {"member": "Si₀.₅Ge₀.₅", "note": "Its own record lists a doubt.", "r²SCAN+rVV10": 0.98, "HSE06-D3(BJ)": 1.08, "rev-vdW-DF2": 0.94, "RPBE": 0.87}], "agreement": {"margin": 0.03, "all methods but RPBE": {"on_each_member's_sign": {"agree": 2, "disagree": 0}, "on_each_pair's_order": {"agree": 1, "disagree": 0}}, "all methods": {"on_each_member's_sign": {"agree": 2, "disagree": 0}, "on_each_pair's_order": {"agree": 1, "disagree": 0}}, "HSE06-D3(BJ) against r²SCAN+rVV10": {"on_each_member's_sign": {"agree": 2, "disagree": 0}, "on_each_pair's_order": {"agree": 1, "disagree": 0}, "mean_difference": 0.09, "mean_absolute_difference_as_percent_of_the_mean_size": 9.7, "mean_absolute_difference_in_changes_between_members_as_percent_of_their_mean_size": 20.0}, "rev-vdW-DF2 against r²SCAN+rVV10": {"on_each_member's_sign": {"agree": 2, "disagree": 0}, "on_each_pair's_order": {"agree": 1, "disagree": 0}, "mean_difference": -0.16, "mean_absolute_difference_as_percent_of_the_mean_size": 17.2, "mean_absolute_difference_in_changes_between_members_as_percent_of_their_mean_size": 240.0}, "RPBE against r²SCAN+rVV10": {"on_each_member's_sign": {"agree": 2, "disagree": 0}, "on_each_pair's_order": {"agree": 1, "disagree": 0}, "mean_difference": -0.235, "mean_absolute_difference_as_percent_of_the_mean_size": 25.3, "mean_absolute_difference_in_changes_between_members_as_percent_of_their_mean_size": 250.0}}}, {"quantity": "the largest rise on the whole way from the reactants to the products, any desorption included, in eV", "methods_and_checks": ["Plane-wave PAW DFT on slabs in the DFT code, with no zero-point terms. A learned potential proposed the structures, r²SCAN+rVV10 converged them, and any other method is a single point on those. This sort of step missed our check against measurements. Against a barrier that we estimated from the measured lifetime of SiH₃ on Si(001) and an assumed prefactor, with zero-point terms added and the lowest of our mechanisms, r²SCAN+rVV10 was 0.34 eV too low (36% of its size). On the same structures the error was 0.34 eV (37%) in HSE06-D3(BJ), 0.53 eV (56%) in rev-vdW-DF2, 0.40 eV (43%) in RPBE. RPBE has no dispersion term, so can put a state that dispersion binds, as it does a large adsorbed molecule, far too high. The methods' agreement is therefore also counted without it."], "members": [{"member": "Si", "note": "Its own record lists a doubt.", "r²SCAN+rVV10": 0.88, "HSE06-D3(BJ)": 0.96, "rev-vdW-DF2": 0.6, "RPBE": 0.52}, {"member": "Si₀.₅Ge₀.₅", "note": "Its own record lists a doubt.", "r²SCAN+rVV10": 0.98, "HSE06-D3(BJ)": 1.08, "rev-vdW-DF2": 0.94, "RPBE": 0.87}], "agreement": {"margin": 0.03, "all methods but RPBE": {"on_each_member's_sign": {"agree": 2, "disagree": 0}, "on_each_pair's_order": {"agree": 1, "disagree": 0}}, "all methods": {"on_each_member's_sign": {"agree": 2, "disagree": 0}, "on_each_pair's_order": {"agree": 1, "disagree": 0}}, "HSE06-D3(BJ) against r²SCAN+rVV10": {"on_each_member's_sign": {"agree": 2, "disagree": 0}, "on_each_pair's_order": {"agree": 1, "disagree": 0}, "mean_difference": 0.09, "mean_absolute_difference_as_percent_of_the_mean_size": 9.7, "mean_absolute_difference_in_changes_between_members_as_percent_of_their_mean_size": 20.0}, "rev-vdW-DF2 against r²SCAN+rVV10": {"on_each_member's_sign": {"agree": 2, "disagree": 0}, "on_each_pair's_order": {"agree": 1, "disagree": 0}, "mean_difference": -0.16, "mean_absolute_difference_as_percent_of_the_mean_size": 17.2, "mean_absolute_difference_in_changes_between_members_as_percent_of_their_mean_size": 240.0}, "RPBE against r²SCAN+rVV10": {"on_each_member's_sign": {"agree": 2, "disagree": 0}, "on_each_pair's_order": {"agree": 1, "disagree": 0}, "mean_difference": -0.235, "mean_absolute_difference_as_percent_of_the_mean_size": 25.3, "mean_absolute_difference_in_changes_between_members_as_percent_of_their_mean_size": 250.0}}}, {"quantity": "the reaction energy, in eV", "methods_and_checks": ["Plane-wave PAW DFT on slabs in the DFT code, with no zero-point terms. A learned potential proposed the structures, r²SCAN+rVV10 converged them, and any other method is a single point on those. This sort of step missed our check against measurements. Against a barrier that we estimated from the measured lifetime of SiH₃ on Si(001) and an assumed prefactor, with zero-point terms added and the lowest of our mechanisms, r²SCAN+rVV10 was 0.34 eV too low (36% of its size). On the same structures the error was 0.34 eV (37%) in HSE06-D3(BJ), 0.53 eV (56%) in rev-vdW-DF2, 0.40 eV (43%) in RPBE. RPBE has no dispersion term, so can put a state that dispersion binds, as it does a large adsorbed molecule, far too high. The methods' agreement is therefore also counted without it."], "members": [{"member": "Si", "note": "Its own record lists a doubt.", "r²SCAN+rVV10": -0.41, "HSE06-D3(BJ)": -0.38, "rev-vdW-DF2": -0.59, "RPBE": -0.49}, {"member": "Si₀.₅Ge₀.₅", "note": "Its own record lists a doubt.", "r²SCAN+rVV10": -0.13, "HSE06-D3(BJ)": -0.06, "rev-vdW-DF2": 0.0, "RPBE": 0.08}], "agreement": {"margin": 0.03, "all methods but RPBE": {"on_each_member's_sign": {"agree": 1, "disagree": 0, "too_close_to_tell": 1}, "on_each_pair's_order": {"agree": 1, "disagree": 0}}, "all methods": {"on_each_member's_sign": {"agree": 1, "disagree": 1}, "on_each_pair's_order": {"agree": 1, "disagree": 0}}, "HSE06-D3(BJ) against r²SCAN+rVV10": {"on_each_member's_sign": {"agree": 2, "disagree": 0}, "on_each_pair's_order": {"agree": 1, "disagree": 0}, "mean_difference": 0.05, "mean_absolute_difference_as_percent_of_the_mean_size": 18.5, "mean_absolute_difference_in_changes_between_members_as_percent_of_their_mean_size": 14.3}, "rev-vdW-DF2 against r²SCAN+rVV10": {"on_each_member's_sign": {"agree": 1, "disagree": 0, "too_close_to_tell": 1}, "on_each_pair's_order": {"agree": 1, "disagree": 0}, "mean_difference": -0.025, "mean_absolute_difference_as_percent_of_the_mean_size": 57.4, "mean_absolute_difference_in_changes_between_members_as_percent_of_their_mean_size": 110.7}, "RPBE against r²SCAN+rVV10": {"on_each_member's_sign": {"agree": 1, "disagree": 1}, "on_each_pair's_order": {"agree": 1, "disagree": 0}, "mean_difference": 0.065, "mean_absolute_difference_as_percent_of_the_mean_size": 53.7, "mean_absolute_difference_in_changes_between_members_as_percent_of_their_mean_size": 103.6}}}]}